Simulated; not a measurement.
{"formula": "Ir2FeAl", "space_group": "P4/mmm", "property": "electric field gradients and quadrupole couplings", "method": {"name": "r²SCAN", "program": "dft", "known_error": "These runs use the DFT code's usual PAW data, as the ground state did."}, "notes": ["The gradients are for atoms at rest. Vzz is the tensor's principal value of largest size. A coupling is the size of eQVzz/h, for the isotope's tabulated quadrupole moment Q (Stone, IAEA, INDC(NDS)-0833, 2021).", "Spin–orbit coupling is left out, which can move the gradients at and beside Ir. In our tests it moved some heavy elements' by next to nothing, and Bi's in Bi₂Se₃ by over half.", "The gradients are those of the magnetic state, whose order, uneven filling of the orbitals or slight distortion can give a site a gradient or an asymmetry that the structure's symmetry forbids. Where it makes a site's atoms differ, the largest is given. An NQR line leaves out the hyperfine field of that order, which would split it.", "The remaining notes are on the crystal's structure and ground state.", "r²SCAN can give a metal moments that are too large, or that the real one lacks, and can choose the wrong order."], "caution": "Some of these results are doubtful; see the notes after them.", "structure": {"cell": {"a": 4.261, "c": 2.958}, "sites": [["Ir", "2e", 0, 0.5, 0.5], ["Fe", "1a", 0, 0, 0], ["Al", "1c", 0.5, 0.5, 0]], "relaxed_in": "r²SCAN", "starting_structure": "a calculated one from the Alexandria database"}, "values": {"sites": {"Ir": {"Vzz_1e21_V_per_m2": -5.19, "asymmetry": 0.52, "Vzz_axis": "along c", "isotope": "191Ir", "quadrupole_coupling_size_MHz": 102, "highest_NQR_line_MHz": 53.4}, "Fe": {"Vzz_1e21_V_per_m2": 1.12, "asymmetry": 0.0}, "Al": {"Vzz_1e21_V_per_m2": 0.36, "asymmetry": 0.0, "isotope": "27Al", "quadrupole_coupling_size_MHz": 1.26, "highest_NQR_line_MHz": 0.379}}}, "ground_state": {"method": "r²SCAN", "program": "dft", "energy_above_hull_meV_per_atom": 0, "magnetic_order": "antiferromagnetic"}, "notes_on_the_results": {"notes": ["By Löwdin's projections in the DFT code, Ir's d orbitals hold 8.17 electrons, and dxy + dx²−y² − (dxz + dyz)/2 − dz² is +0.01, with z along the axis of Vzz. These counts move charge from anions to cations, so they compare only between sites with like neighbours, and to about 0.03 electron. A positive imbalance makes Vzz more positive, but uneven p orbitals, which aren't counted, often outweigh it.", "The gradient at Ir is less sure than the known error says.", "At Fe and Al, a coarser mesh of k-points may change the gradient by up to a quarter, or by 0.04 × 10²¹ V/m² where it is small."]}, "run_times": {"this_property": ["r²SCAN single point with electric field gradients (8 atoms, 3,600 k-points, spin-polarised): 36 s on 16 vCPUs (Intel Xeon).", "r²SCAN single point with electric field gradients on a coarser k-mesh as a check (8 atoms, 1,694 k-points, spin-polarised): 59 s on 4 vCPUs (Intel Xeon).", "r²SCAN single point (8 atoms, 768 k-points, spin-polarised): 54 s on 4 vCPUs (AMD EPYC).", "Together these used 17 vCPU-minutes."]}}